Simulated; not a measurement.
{"formula": "Ca2RuGa6", "space_group": "P-3m1", "property": "optical response and colour of a metal", "method": {"name": "r²SCAN", "program": "dft", "known_error": "In our tests on 21 metals, its reflectance near 633 nm missed the measured one by 4 percentage points in the median, but by 19 to 28 in copper, TiN and AuAl₂, and in an earlier test by 38 in VN."}, "notes": ["The spectrum is that of independent particles, without local fields or spin–orbit coupling. The free electrons' damping isn't calculated, but taken as 0.1 eV. The transitions between bands are smeared by 0.1 eV, and their lifetimes, which would smooth peaks and dips, are left out.", "A reflectance is a flat surface's at normal incidence, and the colour is that of its mirror reflection in daylight. They and ε are means over polarisations. The film is free-standing and has that mean ε, and the sunlight is AM1.5G. The sphere is far smaller than the wavelength, and a value for a range is a mean over photon energy.", "The lowest plasmon is taken as the first energy at which ε₁ rises through zero with an ε₂ under 2, or under 5 if that zero is sharp. The strongest peak of energy loss can lie far higher. Over 8 eV ε₁ often grazes zero, so the plasmon can be many eV wide, and another zero could have counted. Its energy hasn't been tested against measurement."], "values": {"unscreened_plasma_energy_of_free_electrons_eV": 3.8, "least_unscreened_plasma_energy_over_polarisations_eV": 3.69, "polarisation_of_plasmon_and_onset": "none, as they are those of the mean ε", "lowest_plasmon_eV": 14.11, "interband_onset_eV": null, "reflectance_percent": {"450 nm": 58, "550 nm": 62, "633 nm": 65, "650 nm": 65}, "permittivity_at_633_nm": {"ε1": -9.0, "ε2": 23}, "interband_ε2": {"0.5 eV": 75, "0.75 eV": 73, "1 eV": 55, "1.25 eV": 50, "1.5 eV": 39, "2 eV": 22, "3 eV": 15, "5 eV": 6.8}, "plasmonic_quality_−ε1/ε2_at_633_nm": 0.39, "colour_CIELAB": {"L*": 83, "a*": 0, "b*": 4, "C*": 4}, "sunlight_absorbed_by_an_opaque_piece_percent": 34, "daylight_through_a_10_nm_film_percent": 21, "width_of_hyperbolic_range_eV": 0.0, "absorption_of_a_small_sphere_in_water_um2_per_um3": {"400 to 700 nm": 15, "700 to 1350 nm": 3.4}, "mean_interband_ε2_from_800_to_2500_nm": 59}, "structure": {"cell": {"a": 5.762, "c": 5.834}, "sites": [["Ca", "2d", "1/3", "2/3", 0.1445], ["Ru", "1a", 0, 0, 0], ["Ga", "6i", 0.1711, 0.8289, 0.6753]], "relaxed_in": "r²SCAN", "starting_structure": "a calculated one from the Alexandria database"}, "ground_state": {"method": "r²SCAN", "program": "dft", "energy_above_hull_meV_per_atom": 105, "magnetic_order": "none"}, "notes_on_the_results": {"notes": ["The free electrons' plasma energy is 3.80 eV (3.7 across c and 4.0 along c). The mean ε₁ first rises through zero at 0.38 eV, but with an ε₂ of 79 that is too damped to count as a plasmon. The lowest zero that is sharp, or has little loss, is the plasmon at 14.11 eV.", "Up to 8 eV, the mean ε₂ of the transitions between bands has a local peak of 82 at 0.6 eV. It is already over 1 at 0.3 eV, the lowest energy that is looked at, so no onset is given. A clear window, in which it stays under 1 just above the plasmon, is looked for only where the plasmon lies under 5 eV.", "At 633 nm, depending on the polarisation, it reflects 62% across c and 70% along c, a contrast of 8 points.", "The absorption of a small sphere of it in water has no strong, clear peak between 0.5 and 5 eV, but rises to 80 μm² per μm³ by 5 eV. The sphere's plasmon needs ε₁ near −3.5 and a small ε₂.", "From 0.73 eV to 1.19 eV, ε₁ is negative for one polarisation and positive for another, and that is the widest of several such stretches. But to count as hyperbolic it has to be larger in size than ε₂ in both, and no such range is 0.05 eV wide. Within that stretch it comes nearest at 1.00 eV, where ε is 6.3 + 53i across c and −10 + 63i along c."]}, "run_times": {"this_property": ["r²SCAN single point with independent-particle optics (9 atoms, 486 k-points, 123 bands, k·p interpolation between the k-points): 2.7 min on 4 vCPUs (Intel Xeon)."]}}